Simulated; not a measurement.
{"formula": "Y3CmV4O16", "space_group": "C222", "property": "band gap", "method": {"name": "HSE06, without phonons or spin–orbit coupling, but for the values that name the coupling", "program": "dft", "known_error": "We have no test on such magnets, and in our tests on four magnetic dioxides of actinides HSE06 missed the measured gap by 0.3 eV on average."}, "notes": ["Whether the gap is direct is left open, since the calculated cell is nearly 2 copies of a smaller one, whose bands it folds together.", "That is with the moments along c, and is only an estimate, since a magnet's band edges may be other states in the two methods.", "The remaining notes are on the crystal's structure and ground state.", "Nearly all the compounds of Cm from which the hull is built are copies of like elements' compounds, so a missing competing phase is likelier than usual.", "r²SCAN can choose the wrong magnetic order, or give one to a crystal that really has none."], "caution": "The crystal's structure or ground state is in some doubt; see the notes after the results.", "structure": {"cell": {"a": 6.316, "b": 10.136, "c": 10.149}, "sites": [["Y", "2a", 0, 0, 0], ["Y", "4k", 0.25, 0.25, 0.2475], ["Cm", "2c", 0.5, 0, 0.5], ["V", "2b", 0, 0.5, 0], ["V", "2d", 0, 0, 0.5], ["V", "4k", 0.25, 0.25, 0.755], ["O", "8l", 0.0758, 0.3401, 0.6634], ["O", "8l", 0.0762, 0.1578, 0.8453], ["O", "8l", 0.1691, 0.0931, 0.4071], ["O", "8l", 0.1728, 0.4084, 0.0917]], "relaxed_in": "r²SCAN", "starting_structure": "a guess, made by putting other elements into another crystal's structure, with its cell estimated from like compounds, by learned potentials and a fit to DFT's volumes"}, "values": {"band_gap_eV": 4.15, "gap_type": null, "least_direct_gap_eV": null, "band_gap_with_spin_orbit_eV": 3.48}, "ground_state": {"method": "r²SCAN", "program": "dft", "energy_above_hull_meV_per_atom": 2, "band_gap_eV": 2.54, "band_gap_with_spin_orbit_eV": 1.87, "magnetic_order": "ferromagnetic", "kind_of_order_is_decided_in_this_method": false}, "notes_on_the_results": {"notes": ["The gap with spin–orbit coupling is HSE06's, less the 0.67 eV that the coupling takes from the gap in r²SCAN on this structure.", "The remaining notes are on the crystal's structure and ground state.", "The magnetic order is undecided, since the lowest states are too close to rank with confidence.", "The gap depends on the order: in r²SCAN and on the same k-points, another state, with opposed spins and no net moment, has a gap that is 0.09 eV wider."]}, "run_times": {"this_property": ["HSE06 single point with band energies (24 atoms, 24 k-points, bands at 2 k-points, spin-polarised): 6.7 min on 16 vCPUs (Intel Xeon)."]}}